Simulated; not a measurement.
{"formula": "Li2MgN2H2", "space_group": "Pbcn", "property": "band gap", "method": {"name": "HSE06, without phonons or spin–orbit coupling, but for the values that name the coupling", "program": "dft", "known_error": "In our tests on 150 semiconductors to which it gave 1 to 4 eV, HSE06 missed the measured gap by 0.3 eV on average, and was up to about 1 eV too narrow in ionic ones."}, "structure": {"cell": {"a": 5.069, "b": 9.612, "c": 5.161}, "sites": [["Li", "4c", 0, 0.0109, 0.25], ["Li", "4c", 0, 0.2538, 0.25], ["Mg", "4c", 0, 0.7378, 0.25], ["N", "8d", 0.2277, 0.1408, 0.0024], ["H", "8d", 0.1638, 0.4442, 0.4469]], "relaxed_in": "r²SCAN", "starting_structure": "a calculated one from the Materials Project"}, "values": {"band_gap_eV": 3.78, "gap_type": "direct", "valence_top_at": "Γ", "conduction_bottom_at": "Γ", "least_direct_gap_eV": 3.78, "band_gap_with_spin_orbit_eV": 3.78}, "ground_state": {"method": "r²SCAN", "program": "dft", "energy_above_hull_meV_per_atom": 0, "band_gap_eV": 3.03, "magnetic_order": "none"}, "notes_on_the_results": {"notes": ["Spin–orbit coupling doesn't change the gap in r²SCAN on this structure, and so is taken not to change HSE06's."]}, "run_times": {"this_property": ["HSE06 single point with band energies (28 atoms, 24 k-points, bands at 1 k-point): 10 s on 16 vCPUs (AMD EPYC).", "r²SCAN+SOC single point with band energies (28 atoms, 48 k-points, with a search for the band edges over many further k-points): 10 s on 16 vCPUs (Intel Xeon).", "Together these used 5.3 vCPU-minutes.", "Of these, the runs added for a study of the band edges with spin–orbit coupling (methods run: r²SCAN+SOC) used 2.7 vCPU-minutes.", "A calculation may also rest on runs that weren't added for it."]}}